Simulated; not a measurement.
{"formula": "CuScSnS3", "space_group": "Cmcm", "property": "effective masses", "method": {"name": "r²SCAN without spin–orbit coupling or phonons, as the bare bands' conductivity masses, averaged over each edge's carriers at 300 K", "program": "The DFT code and BoltzTraP2 26.3.1", "known_error": "In our tests against HSE06 with spin–orbit coupling, r²SCAN's mean masses were 8% off for the electrons of 12 semiconductors and 13% off for the holes of nine, which were mostly too light."}, "notes": ["A carrier's mass is the harmonic mean over directions.", "The distance to the next band is the least at one k-point, among the states within 0.1 eV of the edge.", "Spin–orbit coupling on its heavy atoms can change the masses markedly.", "Coordinates of k are in the reciprocal axes of the conventional cell.", "The remaining notes are on the crystal's structure and ground state.", "r²SCAN puts Cu's and Ag's filled d levels too high, so such a compound's gap is typically 0.6 to 1.1 eV too narrow, and can close."], "structure": {"cell": {"a": 3.771, "b": 12.727, "c": 9.72}, "sites": [["Cu", "4c", 0, 0.4692, 0.25], ["Sc", "4a", 0, 0, 0], ["Sn", "4c", 0, 0.7513, 0.25], ["S", "4c", 0, 0.0772, 0.25], ["S", "8f", 0, 0.3651, 0.0594]], "relaxed_in": "r²SCAN", "starting_structure": "a calculated one from the Open Quantum Materials Database"}, "values": {"electron_mass_mₑ": 0.66, "electron_masses_by_direction_mₑ": {"along a": 0.49, "along b": 0.66, "along c": 1.0}, "electron_density_of_states_mass_mₑ": 2.5, "effective_density_of_conduction_states_at_300_K_per_cm3": 1e+20, "conduction_bottom_at": "zone-boundary point k = (0.5, 0.5, 0)", "distance_to_the_next_conduction_band_eV": 0.32, "hole_mass_mₑ": 0.62, "hole_masses_by_direction_mₑ": {"along b": 0.4, "along a": 0.58, "along c": 1.6}, "hole_density_of_states_mass_mₑ": 0.64, "effective_density_of_valence_states_at_300_K_per_cm3": 1.3e+19, "valence_top_at": "Γ", "distance_to_the_next_valence_band_eV": 0.22}, "ground_state": {"method": "r²SCAN", "program": "dft", "energy_above_hull_meV_per_atom": 55, "magnetic_order": "none"}, "run_times": {"this_property": ["r²SCAN single point with band energies (12 atoms, 48 k-points, bands at 66 k-points): 15 s on 4 vCPUs (AMD EPYC).", "r²SCAN single point with band energies, 5 runs (12 atoms, 48 k-points): from 7 s (bands at 257 k-points) to 15 s (bands at 320 k-points) on 16 vCPUs (AMD EPYC), summing to 56 s.", "BoltzTraP2, band interpolation and Boltzmann transport (12 atoms, 5 bands, 821 irreducible k-points): 33 s on 4 vCPUs (AMD EPYC).", "Together these used 18 vCPU-minutes."]}}